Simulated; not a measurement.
{"film": "amorphous In–Ga–Zn oxide (In:Ga:Zn = 10:1:1)", "defect": "one H in an oxygen vacancy", "method": "Plane-wave PAW DFT in VASP 6.6.1, with the potentials In_d, Ga_d_GW, Zn, O and H, at 450 eV, in a periodic amorphous cell of about 72 metal atoms, made self-consistent at the one k-point (¼, ¼, ¼). Each run begins with a rough one in PBEsol, which in a charged cell gives a BRMIX warning, as it starts from neutral atoms. Every run is a single point at a structure that r²SCAN relaxed in our DFT code, in a cell that a learned potential had quenched. A defect's structure is a minimum from a search about one site. It needn't be the lowest there, nor its charge the stable one. The cell has one defect for about 100 O, and a uniform background cancels any charge. Its O are matched to the perfect film's by the least movement, which also names any vacant site, and a distance from the defect is from the nearest of that site and its H. r²SCAN and LAK are meta-GGAs, and HSE06 is a screened hybrid. A quadrupole coupling, as NMR sees it, is C_Q = eQV_zz/h, where V_zz is the largest principal value in size of the electric field gradient at the nucleus, with the atoms at rest and no spin. η is that tensor's asymmetry, from 0 to 1, and near 1 the sign of C_Q means little. Q is 2.85783 for ²H, −25.58 for ¹⁷O, 772 for ¹¹⁵In, 107 for ⁷¹Ga and 122 for ⁶⁷Zn, in mb (Pyykkö, Mol. Phys. 116, 1328, 2018), the last good to 8%. The cores are frozen, so their polarisation is left out. The atoms described are any H, any hydroxyl's O, the nearest metal to any H on metal and, where electrons are trapped, the nearby metal or pair of metals whose spheres gain most s electrons in r²SCAN. Beside an H, those must also match the metals that hold the electrons in our DFT code. If that leaves no O or no metal, the most changed one is added, which is that within 4 Å whose 1s level the defect moves most, up or down. In, Ga and Zn count as bonded to O within 2.65, 2.35 and 2.5 Å, and to H within 2.45, 2.2 and 2.25, and H to O within 1.3.", "film's_making": "The film is modelled by 7 cubic, periodic and stoichiometric cells of 177 atoms, with no surface and no hydrogen of their own. A learned potential cooled each from a melt, at 30 K/ps from 1,900 to 700 K, at no pressure. Most compositions were cooled more slowly, but those like this one then tend to crystallise. 1 more of this film's cells was dropped for beginning to crystallise. r²SCAN relaxed the cells to zero pressure, though a cube keeps a shear stress of about 1 GPa, and aged them: it put a vacancy (neutral, and +2) or a proton at each O, or a hydride beside each metal atom, relaxed, undid that and relaxed again, and kept any form that was over 0.04 eV lower with no O–O or metal–metal bond. A wider search can still find lower ones. A sputtered or ALD film isn't made so, and its structure may differ.", "known_errors": "Against PySCF's r²SCAN with all electrons in 11 small molecules, the gradients at In, Ga and Zn were on average 10 to 12% too small with the usual potentials, and 2 to 4% with semicore ones, which free the next s and p shells. With either they were about 4% too small at O, and 3% too large at H. In four cells of amorphous InGaZnO₄, semicore potentials raised In's by 10%, Ga's by 9% and Zn's by 4%. No value here is corrected for that. In five defects' cells with the usual potentials, a cutoff of 600 eV or four k-points moved an element's in r²SCAN by under 1% on average. No larger cell was tried, and no second code has repeated a film.", "lab_check": "Against seven measured couplings of Zn, Ga and O in crystalline oxides and hydroxides, r²SCAN's median miss was 20%, which misses our bar of 15%, LAK's 20% and HSE06's 18%. r²SCAN's were 20 to 26% too small at three Ga, 43% at the one Zn, and up to 17% too large at three O. With semicore potentials, which we tried afterwards, its median miss was 18%. We found none at In or H, or in a film.", "series": "Quadrupole couplings: single H atoms in oxygen vacancies in amorphous In–Ga–Zn oxide (In:Ga:Zn = 10:1:1)", "cell": {"name": "cell 4, site 123, from a later search", "atoms_with_no_defect": "In60 Ga6 Zn6 O105", "side_Å": 13.36, "film's_density_g/cm³": 6.57}, "charge": "−1", "hydrogen_is": "H on metal", "metals_about_the_vacant_site_in_the_perfect_film": "In4", "atoms_within_4_Å_of_the_defect_or_described_below,_by_their_numbers_in_this_cell,_xyz_in_Å": "the vacant site: -1.61 0.07 0.86; H 176: 0.00 0.00 0.00; In 18: -0.67 -1.02 -1.24; In 28: -3.31 -0.96 0.96; In 30: -2.48 1.92 0.94; O 124: -2.81 -0.75 -1.11; In 3: -0.46 0.25 3.04; O 92: -0.34 2.07 1.83; O 121: 0.32 -1.48 2.28; O 95: 0.39 0.25 -2.72; O 108: 1.31 2.21 -1.02; Zn 69: 2.11 0.56 -1.79; O 172: -0.16 -2.91 -0.50; O 106: -3.43 -1.15 3.07; O 75: -2.10 2.43 -1.15; O 109: 2.77 -1.18 -1.21; In 56: 1.61 2.66 1.04; O 136: 2.51 0.70 2.03; In 2: -0.32 2.22 -2.51; O 110: -2.07 1.06 4.06; O 113: -2.83 -3.06 1.25; Zn 71: -3.03 0.92 -2.14; In 29: 1.90 -2.97 -0.85; In 41: 2.52 -1.40 2.33; O 154: -4.73 2.08 1.15; O 143: -1.42 -1.73 -3.13; O 100: -5.44 -0.92 0.72", "about_this_form": ["In r²SCAN this form's highest filled level lies over the conduction edge or within 0.3 eV of it, so in a larger cell the band may take its electrons.", "Its H is bonded as at charge +1, and metals nearby trap the two further electrons. Except in Ga-rich films with no In, such forms nearly always lie over their site's form at +1 in HSE06, even with the Fermi level at the conduction edge."], "nuclei": [{"nucleus": "²H of atom 176", "is": "an H on metal", "neighbours_(and_how_many_O_each_metal_has)": "In at 1.74 Å (4 O); nearest O at 2.74 and 2.76 Å", "C_Q_MHz": {"r²SCAN": 0.058, "LAK": 0.06, "HSE06": 0.059}, "η": {"r²SCAN": 0.07, "LAK": 0.07, "HSE06": 0.07}}, {"nucleus": "¹⁷O of atom 95", "is": "the most changed O within 4 Å", "neighbours_(and_how_many_O_each_metal_has)": "Zn at 1.99 Å (4 O), In at 2.10 Å (6 O), In at 2.11 Å (6 O), In at 2.21 Å (4 O)", "from_the_defect_Å": 2.76, "in_the_perfect_film": "Zn at 2.01 Å (4 O), In at 2.10 Å (5 O), In at 2.14 Å (6 O), In at 2.26 Å (6 O)", "moved_from_there_Å": 0.37, "in_the_perfect_film_in_r²SCAN": {"C_Q_MHz": -2.71, "η": 0.31}, "C_Q_MHz": {"r²SCAN": 1.67, "LAK": 1.53, "HSE06": 1.79}, "η": {"r²SCAN": 0.36, "LAK": 0.49, "HSE06": 0.32}}, {"nucleus": "¹¹⁵In of atom 18", "is": "the nearest metal to an H on metal", "neighbours": "O at 2.09, 2.15, 2.16 and 2.21 Å; H at 1.74 Å; nearest metal Zn at 3.12 Å", "from_the_defect_Å": 1.74, "in_the_perfect_film": "O at 2.04, 2.10, 2.13, 2.21 and 2.33 Å; nearest metal Zn at 3.09 Å", "moved_from_there_Å": 0.29, "in_the_perfect_film_in_r²SCAN": {"C_Q_MHz": 174, "η": 0.62}, "C_Q_MHz": {"r²SCAN": -384, "LAK": -380, "HSE06": -401}, "η": {"r²SCAN": 0.53, "LAK": 0.52, "HSE06": 0.51}}, {"nucleus": "¹¹⁵In of atom 30", "is": "a metal with a share of the trapped electrons", "neighbours": "O at 2.16, 2.19, 2.27 and 2.32 Å; nearest metal In at 2.99 Å", "from_the_defect_Å": 2.04, "in_the_perfect_film": "O at 2.10, 2.12, 2.15, 2.20 and 2.23 Å; nearest metal In at 3.26 Å", "moved_from_there_Å": 0.28, "s_electrons_gained_in_r²SCAN": 0.13, "in_the_perfect_film_in_r²SCAN": {"C_Q_MHz": -152, "η": 0.61}, "C_Q_MHz": {"r²SCAN": -190, "LAK": -210, "HSE06": -210}, "η": {"r²SCAN": 0.35, "LAK": 0.3, "HSE06": 0.33}}, {"nucleus": "¹¹⁵In of atom 28", "is": "a metal with a share of the trapped electrons", "neighbours": "O at 2.11, 2.15, 2.15 and 2.17 Å; nearest metal In at 2.99 Å", "from_the_defect_Å": 1.99, "in_the_perfect_film": "O at 2.08, 2.11, 2.12, 2.14 and 2.17 Å; nearest metal In at 3.16 Å", "moved_from_there_Å": 0.25, "s_electrons_gained_in_r²SCAN": 0.07, "in_the_perfect_film_in_r²SCAN": {"C_Q_MHz": 189, "η": 0.79}, "C_Q_MHz": {"r²SCAN": -179, "LAK": -171, "HSE06": -189}, "η": {"r²SCAN": 0.69, "LAK": 0.85, "HSE06": 0.78}}], "other_atoms_within_4_Å": {"columns": "the atom (and its neighbours), its distance from the defect in Å, C_Q in MHz in the perfect film in r²SCAN, the same here in r²SCAN, LAK and HSE06, and η here in r²SCAN", "rows": ["O 124 (In2Zn2) 2.45 -1.79 -2.16 -2.01 -2.14 0.47", "In 3 (5 O) 2.48 -340 -354 -351 -376 0.31", "O 92 (In4) 2.56 1.35 -2.09 -1.94 -2.14 0.44", "O 121 (In3) 2.74 5.01 4.89 4.66 4.95 0.67", "O 108 (In3Zn) 2.76 -2.81 -2.80 -2.74 -2.95 0.81", "Zn 69 (4 O) 2.82 25.8 20.2 20.5 20.7 0.77", "O 172 (In3) 2.96 6.56 5.85 5.44 6.17 0.36", "O 106 (In3) 3.11 4.52 4.02 3.59 4.16 0.12", "O 75 (In3Zn) 3.14 1.68 2.11 1.93 2.26 0.29", "O 109 (In2Zn) 3.24 4.07 4.09 3.66 4.41 0.58", "In 56 (6 O) 3.28 202 178 178 186 0.52", "O 136 (In2Ga) 3.31 3.64 3.44 3.13 3.65 0.68", "In 2 (6 O) 3.36 164 -181 -179 -190 0.80", "O 110 (In3) 3.39 4.84 4.82 4.46 5.03 0.39", "O 113 (In3Ga) 3.39 2.02 1.88 1.80 1.97 0.84", "Zn 71 (4 O) 3.42 -18.8 14.2 14.7 14.6 0.91", "In 29 (5 O) 3.63 82 102 101 111 0.76", "In 41 (5 O) 3.70 180 149 146 159 0.33", "O 154 (In3) 3.72 4.57 4.85 4.39 5.08 0.49", "O 143 (In3Zn) 3.85 2.75 2.25 2.08 2.43 0.70", "O 100 (In4) 3.96 1.82 -1.79 -1.67 -1.87 0.86"]}, "run_times": ["r²SCAN ground state, with core levels and field gradients, in VASP, 2 runs (177 atoms): 554 to 661 s each on 16 vCPUs (AMD EPYC, Intel Xeon).", "LAK ground state, with core levels and field gradients, in VASP (177 atoms): 1,195 s on 16 vCPUs (AMD EPYC).", "HSE06 ground state, with core levels and field gradients, in VASP (177 atoms): 3,996 s on 16 vCPUs (AMD EPYC)."]}